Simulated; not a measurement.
{"formula": "Ca(N3)2", "space_group": "Fddd", "property": "large polarons", "method": {"name": "r²SCAN, by Fröhlich's model and Feynman's solution of it, from the band masses, the Born charges and the vibrations at Γ", "program": "dft", "known_error": "In our tests on six simple semiconductors and halides, the electrons' coupling lay within 20% of the value that follows from measurements in five (listed by Devreese, arXiv:cond-mat/0004497) and was half of it in CuCl (whose measured phonon we took from memory), and holes, edges of d or f bands and compounds of Pb, Bi or Po weren't tested."}, "notes": ["Masses are in electron masses, at the polar phonons' energy from each band edge, and α is the Fröhlich coupling. The model leaves out short-range forces, which can trap a carrier whatever its α.", "Here k is in the reciprocal vectors of the cell that is given.", "The remaining notes are on the crystal's structure and ground state.", "r²SCAN makes azides too stable beside N₂. So an azide can seem stable though the real one would release energy by giving off N₂.", "The gap in r²SCAN is typically 20 to 30% too narrow, by our tests."], "caution": "Some of these results are doubtful; see the notes after them.", "values": {"electron_frohlich_coupling": 3.42, "electron_polaron_binding_meV": 160, "electron_polaron_mass_m_e": 1.9, "hole_frohlich_coupling": null, "hole_polaron_binding_meV": null, "hole_polaron_mass_m_e": null, "mean_longitudinal_polar_phonon_meV": 45}, "structure": {"origin_choice": 2, "cell": {"a": 5.909, "b": 11.049, "c": 11.28}, "sites": [["Ca", "8a", 0.125, 0.125, 0.125], ["N", "16g", 0.125, 0.125, 0.4994], ["N", "32h", 0.0261, 0.3065, 0.9986]], "relaxed_in": "r²SCAN", "starting_structure": "a calculated one from the Materials Project"}, "ground_state": {"method": "r²SCAN", "program": "dft", "energy_above_hull_meV_per_atom": 86, "magnetic_order": "none"}, "notes_on_the_results": {"notes": ["ε∞ is 3.01 and ε₀ is 7.13, and 1/ε∞ − 1/ε₀, as a mean over directions, is 0.193. The longitudinal polar modes that screen most lie between 32 and 41 meV.", "Electrons, at Γ: the conductivity mass is 0.85, and α uses ⟨√m⟩² = 0.93. Summed over the polar modes, α is 3.42, and with a mean phonon of 44 meV the length √(ħ/2mω) is 9.6 Å. The polaron is bound by 160 meV, and its mass is 1.9. By direction and band, the masses run from about 0.58 to 2.3 or more, so one mass stands for them only roughly.", "Holes, at Γ: the conductivity mass is 6.0, and α uses ⟨√m⟩² = 9.8. Summed over the polar modes, α is 11.05, and with a mean phonon of 45 meV the length √(ħ/2mω) is 2.9 Å. The polaron is bound by 711 meV, and its mass is 3200. With the band's anisotropy, the coupling is taken to add to the polaron's mass as α = 13.69 would in a round band. By direction and band, the masses run from about 3.1 to 28 or more, so one mass stands for them only roughly. The polaron's binding and mass are unsure, since so strongly coupled a carrier may well trap itself and hop, which a large polaron's model doesn't describe. None of these numbers for the holes counts as a value, since in r²SCAN another valley at the zone-boundary point k = (0.5, 0.5, 0.5), or a flat stretch of the band, lies within 0.05 eV of their edge, and the model leaves that out.", "The remaining notes are on the crystal's structure and ground state.", "Learned potentials relaxed some other structures of this formula and put them higher, and DFT didn't calculate them, so one may still be lower."]}, "run_times": {"this_property": ["r²SCAN DFPT Γ-point phonons, permittivity and Born charges with their ground state (14 atoms, 45 k-points, further k-points of its own for the field's response): 15 s on 16 vCPUs (AMD EPYC).", "r²SCAN single point with band energies, 4 runs (14 atoms, 45 k-points): from 7 s (bands at 25 k-points) to 11 s (bands at 56 k-points) on 4 vCPUs (AMD EPYC), summing to 33 s.", "Together these used 6.2 vCPU-minutes."]}}